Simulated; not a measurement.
{"formula": "Mn3AsO8", "space_group": "P6_3mc", "property": "plasma frequency and Fermi velocity", "method": {"name": "r²SCAN+U (U = 1.7 eV on Mn)", "program": "The DFT code and BoltzTraP2 26.3.1", "known_error": "In our tests on 28 metals, its plasma frequencies missed the measured ones by 13% in the median and were mostly too high, most of all in the magnets Fe and FeSn, at 1.7 and 2.6 times the measured."}, "notes": ["BoltzTraP2 interpolated the bands from 95 irreducible k-points. The sums over the Fermi surface are at 300 K, without spin–orbit coupling. The plasma frequency is Drude's, unscreened. All electrons are taken to have one mean free path λ, which isn't calculated. Correlations that make electrons heavier are left out.", "These figures depend on the U, and this method can leave a real Mott insulator metallic.", "These are the figures of the magnetic order that is given, and can change much with that order.", "The remaining notes are on the crystal's structure and ground state.", "r²SCAN+U can choose the wrong magnetic order, or give one to a crystal that really has none."], "caution": "The crystal's structure or ground state is in some doubt; see the notes after the results.", "structure": {"cell": {"a": 5.759, "c": 8.651}, "sites": [["Mn", "6c", 0.1684, 0.8316, 0], ["As", "2b", "1/3", "2/3", 0.2794], ["O", "2a", 0, 0, 0.0987], ["O", "2b", "1/3", "2/3", 0.894], ["O", "6c", 0.1765, 0.8235, 0.3873], ["O", "6c", 0.4769, 0.5231, 0.1394]], "relaxed_in": "r²SCAN+U (U = 1.7 eV on Mn)", "starting_structure": "a calculated one from the Alexandria database"}, "values": {"plasma_frequency_eV": 1.34, "rms_fermi_velocity_1e5_m_per_s": 1.85, "resistivity_times_mean_free_path_1e-16_ohm_m2": 52.1, "lowest_plasma_frequency_eV": 1.33, "highest_plasma_frequency_eV": 1.35, "resistivity_times_mean_free_path_along_best_axis_1e-16_ohm_m2": 48.2, "resistivity_times_mean_free_path_along_worst_axis_1e-16_ohm_m2": 62.4, "spin_polarisation_of_current_percent": 100}, "ground_state": {"method": "r²SCAN+U", "program": "dft", "energy_above_hull_meV_per_atom": 98, "magnetic_order": "ferromagnetic"}, "notes_on_the_results": {"notes": ["The plasma frequency is 1.35 eV in the ab plane and 1.33 along c, with a root mean square of 1.34.", "The resistivity times λ is 48.2 × 10⁻¹⁶ Ω m² in the ab plane and 62.4 along c, with a harmonic mean of 52.1.", "The mean plasma frequency is 1.34 eV for the majority spin and 0.00 eV for the minority spin, which add in squares. In these sums the two spins have 0.21 and 0.00 states per eV and atom. With one relaxation time, the current's spin polarisation is 100%, in favour of the majority spin.", "The remaining notes are on the crystal's structure and ground state.", "The ground state's Fermi level lies about 0.5 eV above a gap of about 1.3 eV, with 2 electrons between them for every 24 atoms.", "The crystal comes out as a metal with its U, which suits insulators: a U favours moments, and an order of charges or orbitals that would open a gap can be missed."]}, "run_times": {"this_property": ["r²SCAN+U single point with band energies, 3 runs (24 atoms, 486 k-points, spin-polarised): from 33 s (bands at 40 k-points) to 2.3 min (bands at 320 k-points) on 16 vCPUs (AMD EPYC), summing to 3.7 min.", "BoltzTraP2, band interpolation and Boltzmann transport, 2 runs (24 atoms, 6 bands): 3 s (40 irreducible k-points) and 4 s (95 irreducible k-points) on 4 vCPUs (AMD EPYC).", "Together these used 59 vCPU-minutes."]}}